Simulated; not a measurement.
{"series": "Capture at the (+1/0) level of Sc_Hf in Hf₀.₅Zr₀.₅O₂ in hafnia's polar orthorhombic form, with Hf and Zr in alternate (001) planes, alone and with a neighbouring defect", "what_changes": "the neighbour", "about": "These values are gathered from the members' own records, and the series may have further members that aren't given here. A pair of members is compared in the methods that have both. The methods disagree on it if two put it in opposite orders, each by more than any stated margin, and it's otherwise too close to tell if one is within that margin. Signs are counted likewise. A percentage is null where the mean size is within the margin. Agreement between methods doesn't show that they're right.", "quantities": [{"quantity": "the level above the valence band, in eV", "methods_and_checks": ["DFT, in supercells of 120 to 224 sites, with the screened hybrid HSE06, r²SCAN with 1/ε∞ of exact exchange (DD-r²SCAN), the middle-range hybrid HISS and plain r²SCAN. Each has its own band edges and its own curves, along the line between the two charges' minima. A small v is a vacancy. HSE06's levels passed their lab check, missing 55 measured ones, mostly in Si, Ge and GaN, by 0.13 eV on average (10% of the gap), while HISS's and r²SCAN's failed it. HSE06's differences within a host missed by 0.14 eV, nearly their own mean size, its only three in oxides were about 0.4 eV too shallow, and no gate oxide or silicon nitride was checked."], "members": [{"member": "Sc_Hf", "note": "Its own record has further notes. It's outside the gap in r²SCAN. The search for starts, in HSE06 or r²SCAN, met a state well under its own lowest Sc_Hf(+1), at this charge or another, in which the host had rearranged further or another defect had formed. That state wasn't taken as a start. The search for starts, in HSE06 or r²SCAN, met a state well under its own lowest Sc_Hf(0), at this charge or another, in which the host had rearranged further or another defect had formed. That state wasn't taken as a start.", "HSE06": 0.51, "DD-r²SCAN": 0.91, "HISS": 1.03, "r²SCAN": -0.12}, {"member": "Sc_Hf–v_O", "note": "It lies on site 2 of O's 4 kinds (2 Hf and 1 Zr at a mean 2.11 Å in the crystal).", "HSE06": 4.09, "DD-r²SCAN": 4.42, "HISS": 4.72, "r²SCAN": 3.25}, {"member": "Sc_Hf–H_i", "note": "Its own record has further notes. It's outside the gap in r²SCAN.", "HSE06": 0.5, "DD-r²SCAN": 0.9, "HISS": 1.03, "r²SCAN": -0.14}, {"member": "F_O–Sc_Hf", "note": "It lies on site 2 of O's 4 kinds (2 Hf and 1 Zr at a mean 2.11 Å in the crystal). Its own record has further notes. It's outside the gap in r²SCAN. The search for starts, in HSE06 or r²SCAN, met a state well under its own lowest F_O–Sc_Hf(+1), at this charge or another, in which the host had rearranged further or another defect had formed. That state wasn't taken as a start.", "HSE06": 0.5, "DD-r²SCAN": 0.9, "HISS": 1.02, "r²SCAN": -0.14}, {"member": "Mg_Hf–Sc_Hf", "note": "Its own record has further notes. The search for starts, in HSE06 or r²SCAN, met a state well under its own lowest Mg_Hf–Sc_Hf(+1), at this charge or another, in which the host had rearranged further or another defect had formed. That state wasn't taken as a start. The search for starts, in HSE06 or r²SCAN, met a state well under its own lowest Mg_Hf–Sc_Hf(0), at this charge or another, in which the host had rearranged further or another defect had formed. That state wasn't taken as a start.", "DD-r²SCAN": 1.13, "HISS": 1.22, "r²SCAN": 0.07}, {"member": "Al_Zr–Sc_Hf", "note": "Its own record has further notes. Its +1 is a form that was reached from a neighbouring charge, 0.28 eV (5% of the gap) under the search's, and other members may have such a form uncounted. The search for starts, in HSE06 or r²SCAN, met a state well under its own lowest Al_Zr–Sc_Hf(+1), at this charge or another, in which the host had rearranged further or another defect had formed. That state wasn't taken as a start.", "HSE06": 0.69, "HISS": 1.2, "r²SCAN": 0.08}, {"member": "Sc_Hf–Si_Hf", "note": "Its own record has further notes. It's outside the gap in r²SCAN. The search for starts, in HSE06 or r²SCAN, met a state well under its own lowest Sc_Hf–Si_Hf(+1), at this charge or another, in which the host had rearranged further or another defect had formed. That state wasn't taken as a start. The search for starts, in HSE06 or r²SCAN, met a state well under its own lowest Sc_Hf–Si_Hf(0), at this charge or another, in which the host had rearranged further or another defect had formed. That state wasn't taken as a start.", "HSE06": 0.55, "DD-r²SCAN": 0.96, "HISS": 1.1, "r²SCAN": -0.13}, {"member": "Sc_Hf–Sc_Hf", "note": "Its own record has further notes. It's outside the gap in r²SCAN.", "HSE06": 0.53, "DD-r²SCAN": 0.94, "HISS": 1.06}, {"member": "Sc_Hf–Ti_Hf", "note": "Its own record has further notes. It's outside the gap in r²SCAN. The search for starts, in HSE06 or r²SCAN, met a state well under its own lowest Sc_Hf–Ti_Hf(+1), at this charge or another, in which the host had rearranged further or another defect had formed. That state wasn't taken as a start. The search for starts, in HSE06 or r²SCAN, met a state well under its own lowest Sc_Hf–Ti_Hf(0), at this charge or another, in which the host had rearranged further or another defect had formed. That state wasn't taken as a start.", "HSE06": 0.5, "DD-r²SCAN": 0.9, "HISS": 1.02, "r²SCAN": -0.12}, {"member": "Sc_Hf–Sr_Hf", "note": "Its own record has further notes. The search for starts, in HSE06 or r²SCAN, met a state well under its own lowest Sc_Hf–Sr_Hf(+1), at this charge or another, in which the host had rearranged further or another defect had formed. That state wasn't taken as a start. The search for starts, in HSE06 or r²SCAN, met a state well under its own lowest Sc_Hf–Sr_Hf(0), at this charge or another, in which the host had rearranged further or another defect had formed. That state wasn't taken as a start.", "HSE06": 0.67, "HISS": 1.12, "r²SCAN": 0.02}, {"member": "La_Hf–Sc_Hf", "note": "Its own record has further notes. It's outside the gap in r²SCAN. The search for starts, in HSE06 or r²SCAN, met a state well under its own lowest La_Hf–Sc_Hf(+1), at this charge or another, in which the host had rearranged further or another defect had formed. That state wasn't taken as a start.", "HSE06": 0.49, "HISS": 0.98, "r²SCAN": -0.09}, {"member": "Sc_Hf–Ta_Hf", "note": "Its own record has further notes. It's outside the gap in r²SCAN.", "HSE06": 0.59, "DD-r²SCAN": 1.0, "HISS": 1.12, "r²SCAN": -0.03}, {"member": "Sc_Hf–W_Hf", "note": "Its own record has further notes.", "HSE06": 3.28, "DD-r²SCAN": 3.56, "HISS": 3.64, "r²SCAN": 2.66}]}, {"quantity": "the mean of the two charges' relaxation energies, in eV", "methods_and_checks": ["DFT, in supercells of 120 to 224 sites, with the screened hybrid HSE06, r²SCAN with 1/ε∞ of exact exchange (DD-r²SCAN), the middle-range hybrid HISS and plain r²SCAN. Each has its own band edges and its own curves, along the line between the two charges' minima. A small v is a vacancy. These missed their lab check: 20 in HSE06, mostly in GaN, were too large by 0.17 eV on average (53% of their mean), as an offset and not a factor, though changes within a host were good to 28%."], "members": [{"member": "Sc_Hf", "note": "Its own record has further notes. HSE06's, DD-r²SCAN's and r²SCAN's rest on an extended curve.", "HSE06": 1.15, "DD-r²SCAN": 1.26, "HISS": 1.39}, {"member": "Sc_Hf–v_O", "note": "It lies on site 2 of O's 4 kinds (2 Hf and 1 Zr at a mean 2.11 Å in the crystal).", "HSE06": 1.1, "DD-r²SCAN": 1.14, "HISS": 1.2, "r²SCAN": 1.02}, {"member": "Sc_Hf–H_i", "note": "Its own record has further notes. HSE06's, DD-r²SCAN's and r²SCAN's rest on an extended curve.", "HSE06": 1.16, "HISS": 1.4}, {"member": "F_O–Sc_Hf", "note": "It lies on site 2 of O's 4 kinds (2 Hf and 1 Zr at a mean 2.11 Å in the crystal). Its own record has further notes. HSE06's, DD-r²SCAN's and r²SCAN's rest on an extended curve.", "HSE06": 1.18, "DD-r²SCAN": 1.29, "HISS": 1.42}, {"member": "Mg_Hf–Sc_Hf", "note": "Its own record has further notes. HSE06's and r²SCAN's rest on an extended curve.", "HSE06": 1.56, "HISS": 1.64}, {"member": "Al_Zr–Sc_Hf", "note": "Its own record has further notes. Its +1 is a form that was reached from a neighbouring charge, 0.28 eV (5% of the gap) under the search's, and other members may have such a form uncounted. HSE06's, DD-r²SCAN's and r²SCAN's rest on an extended curve.", "HSE06": 1.17, "DD-r²SCAN": 1.28, "HISS": 1.41, "r²SCAN": 0.82}, {"member": "Sc_Hf–Si_Hf", "note": "Its own record has further notes. HSE06's, DD-r²SCAN's and r²SCAN's rest on an extended curve.", "HSE06": 1.16, "DD-r²SCAN": 1.25, "HISS": 1.39}, {"member": "Sc_Hf–Sc_Hf", "note": "Its own record has further notes. HSE06's, DD-r²SCAN's and r²SCAN's rest on an extended curve.", "HSE06": 1.18, "DD-r²SCAN": 1.28, "HISS": 1.42}, {"member": "Sc_Hf–Ti_Hf", "note": "Its own record has further notes. HSE06's, DD-r²SCAN's and r²SCAN's rest on an extended curve.", "HSE06": 1.14, "DD-r²SCAN": 1.25, "HISS": 1.38}, {"member": "Sc_Hf–Sr_Hf", "note": "Its own record has further notes. HSE06's, DD-r²SCAN's and r²SCAN's rest on an extended curve. In HSE06, DD-r²SCAN, HISS and r²SCAN Sc_Hf–Sr_Hf(0) changes its electronic state on the way to the conduction band, probably as its remaining hole hops to the carrier's atom.", "HSE06": 1.36, "DD-r²SCAN": 1.39, "HISS": 1.45, "r²SCAN": 0.95}, {"member": "La_Hf–Sc_Hf", "note": "Its own record has further notes. HSE06's, DD-r²SCAN's and r²SCAN's rest on an extended curve.", "HSE06": 1.12, "DD-r²SCAN": 1.23, "HISS": 1.36}, {"member": "Sc_Hf–Ta_Hf", "note": "Its own record has further notes. HSE06's, DD-r²SCAN's and r²SCAN's rest on an extended curve.", "HSE06": 1.16, "HISS": 1.4}, {"member": "Sc_Hf–W_Hf", "note": "Its own record has further notes.", "DD-r²SCAN": 1.0, "HISS": 1.06}]}, {"quantity": "the classical barrier to capturing an electron, in eV, where the level is in the gap and the curves give one under 2.5", "methods_and_checks": ["DFT, in supercells of 120 to 224 sites, with the screened hybrid HSE06, r²SCAN with 1/ε∞ of exact exchange (DD-r²SCAN), the middle-range hybrid HISS and plain r²SCAN. Each has its own band edges and its own curves, along the line between the two charges' minima. A small v is a vacancy. These missed their lab check: half of 16 in HSE06 were 0.12 to 2.3 eV where the measured activation energy is under 0.09, so a high one doesn't show that the real capture is slow."], "members": [{"member": "Sc_Hf", "note": "Its own record has further notes. HSE06's is over 2.5."}, {"member": "Sc_Hf–v_O", "note": "It lies on site 2 of O's 4 kinds (2 Hf and 1 Zr at a mean 2.11 Å in the crystal). HSE06's and r²SCAN's rest on an extended curve.", "HSE06": 0.06, "HISS": 0.09, "r²SCAN": 0.02}, {"member": "Sc_Hf–H_i", "note": "Its own record has further notes. HSE06's is over 2.5."}, {"member": "F_O–Sc_Hf", "note": "It lies on site 2 of O's 4 kinds (2 Hf and 1 Zr at a mean 2.11 Å in the crystal). Its own record has further notes. HSE06's is over 2.5."}, {"member": "Mg_Hf–Sc_Hf", "note": "Its own record has further notes. HSE06's is 2.1 to over 2.5, by where the extension begins. HISS's rests on an extended curve. In HSE06 the range of the electron's barrier includes an extension from a point at which two orbitals seem to mix, which tends to be too high."}, {"member": "Al_Zr–Sc_Hf", "note": "Its own record has further notes. Its +1 is a form that was reached from a neighbouring charge, 0.28 eV (5% of the gap) under the search's, and other members may have such a form uncounted. HSE06's is over 2.5."}, {"member": "Sc_Hf–Si_Hf", "note": "Its own record has further notes. HSE06's is over 2.5."}, {"member": "Sc_Hf–Sc_Hf", "note": "Its own record has further notes. HSE06's is over 2.5."}, {"member": "Sc_Hf–Ti_Hf", "note": "Its own record has further notes. HSE06's is over 2.5."}, {"member": "Sc_Hf–Sr_Hf", "note": "Its own record has further notes. HSE06's, DD-r²SCAN's and HISS's rest on an extended curve. In HSE06, DD-r²SCAN and HISS Sc_Hf–Sr_Hf(0) changes its electronic state on the way to the conduction band, probably as its remaining hole hops to the carrier's atom."}, {"member": "La_Hf–Sc_Hf", "note": "Its own record has further notes. HSE06's is over 2.5."}, {"member": "Sc_Hf–Ta_Hf", "note": "Its own record has further notes. HSE06's is over 2.5."}, {"member": "Sc_Hf–W_Hf", "note": "Its own record has further notes. HSE06's, HISS's and r²SCAN's rest on an extended curve."}]}, {"quantity": "the classical barrier to capturing a hole, in eV, where the level is in the gap and the curves give one under 2.5", "methods_and_checks": ["DFT, in supercells of 120 to 224 sites, with the screened hybrid HSE06, r²SCAN with 1/ε∞ of exact exchange (DD-r²SCAN), the middle-range hybrid HISS and plain r²SCAN. Each has its own band edges and its own curves, along the line between the two charges' minima. A small v is a vacancy. These missed their lab check: half of 16 in HSE06 were 0.12 to 2.3 eV where the measured activation energy is under 0.09, so a high one doesn't show that the real capture is slow."], "members": [{"member": "Sc_Hf", "note": "Its own record has further notes. HSE06's and DD-r²SCAN's rest on an extended curve.", "HSE06": 0.08, "DD-r²SCAN": 0.02, "HISS": 0.02}, {"member": "Sc_Hf–v_O", "note": "It lies on site 2 of O's 4 kinds (2 Hf and 1 Zr at a mean 2.11 Å in the crystal)."}, {"member": "Sc_Hf–H_i", "note": "Its own record has further notes. DD-r²SCAN's rests on an extended curve.", "HSE06": 0.09, "DD-r²SCAN": 0.02, "HISS": 0.02}, {"member": "F_O–Sc_Hf", "note": "It lies on site 2 of O's 4 kinds (2 Hf and 1 Zr at a mean 2.11 Å in the crystal). Its own record has further notes. DD-r²SCAN's rests on an extended curve.", "HSE06": 0.09, "DD-r²SCAN": 0.02, "HISS": 0.03}, {"member": "Mg_Hf–Sc_Hf", "note": "Its own record has further notes. HSE06's, DD-r²SCAN's, HISS's and r²SCAN's rest on an extended curve.", "DD-r²SCAN": 0.05, "HISS": 0.06}, {"member": "Al_Zr–Sc_Hf", "note": "Its own record has further notes. Its +1 is a form that was reached from a neighbouring charge, 0.28 eV (5% of the gap) under the search's, and other members may have such a form uncounted. HSE06's, DD-r²SCAN's and r²SCAN's rest on an extended curve.", "HSE06": 0.04, "DD-r²SCAN": 0.0, "HISS": 0.01}, {"member": "Sc_Hf–Si_Hf", "note": "Its own record has further notes. HSE06's and DD-r²SCAN's rest on an extended curve.", "HSE06": 0.08, "DD-r²SCAN": 0.01, "HISS": 0.02}, {"member": "Sc_Hf–Sc_Hf", "note": "Its own record has further notes. HSE06's and DD-r²SCAN's rest on an extended curve.", "HSE06": 0.08, "DD-r²SCAN": 0.02, "HISS": 0.02}, {"member": "Sc_Hf–Ti_Hf", "note": "Its own record has further notes. HSE06's and DD-r²SCAN's rest on an extended curve.", "HSE06": 0.08, "DD-r²SCAN": 0.02, "HISS": 0.02}, {"member": "Sc_Hf–Sr_Hf", "note": "Its own record has further notes. HSE06's, DD-r²SCAN's and r²SCAN's rest on an extended curve.", "HSE06": 0.06, "DD-r²SCAN": 0.01, "HISS": 0.02}, {"member": "La_Hf–Sc_Hf", "note": "Its own record has further notes. HSE06's and DD-r²SCAN's rest on an extended curve.", "HSE06": 0.08, "DD-r²SCAN": 0.02, "HISS": 0.02}, {"member": "Sc_Hf–Ta_Hf", "note": "Its own record has further notes. HSE06's and DD-r²SCAN's rest on an extended curve.", "HSE06": 0.06, "DD-r²SCAN": 0.01, "HISS": 0.01}, {"member": "Sc_Hf–W_Hf", "note": "Its own record has further notes."}]}]}